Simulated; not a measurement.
{"fragment": "CCC", "formula": "C3", "face": "NiSi(111)", "about": "Part of a network of reactions for the thermal atomic layer deposition of NiSi on itself. The slab was cut from the crystal at rev-vdW-DF2's lattice (a = 5.156, b = 3.364, c = 5.600 Å), and is 8.2 Å thick, with its lowest 57% of atoms held and Ni and Si outermost. In rev-vdW-DF2 it had the lowest surface energy, by only 1 to 3%, of 39 endings of 9 low-index faces that aren't polar, each in its smallest cell, at chemical potentials midway between those of the film's equilibria with its two neighbouring solids. In rev-vdW-DF2's tests of this slab with Cl, CO and an adatom, a finer k-mesh than the energies' moved an energy of adsorption by up to 0.01 eV (0.8%), a wider cell (where the site was the same) by 0.009 eV (0.7%), and more held layers by 0.03 eV (2.3%), where the percentages are of those energies' mean size.", "method": "Plane-wave PAW DFT. rev-vdW-DF2 made the structures and vibrations, from starts that learned potentials proposed, and r²SCAN+rVV10, optB88-vdW and RPBE are single points on those structures. optB88-vdW is close kin to rev-vdW-DF2, so their agreement shows little, and RPBE has no dispersion, so it binds large fragments too weakly. A star marks what is adsorbed. Each fragment is alone in its cell on a clean face, where a film that grows is crowded and rough. Energies are electronic, with no zero-point energy unless they say so. The slab is Ni42Si48, with its lowest 51 atoms held, in a cell of 1.16 nm² by 22.5 Å, with a dipole correction. Its k-mesh is 2×2 shifted for structures and 3×3 shifted for energies, which are extrapolated from a Gaussian smearing of 0.2 eV. Each energy had a search for lower electronic states. rev-vdW-DF2's also tested for a magnet, and the other methods have spin only where it found one. Free molecules and solids were relaxed in rev-vdW-DF2 too, in cells and meshes of their own, and each method has one cutoff for them and the slab. Atoms count as bonded within 1.22 times the sum of their covalent radii plus 0.1 Å, and hollows of different stacking aren't told apart. Wavenumbers are with the slab held still, so by the reduced mass the stretch of a bond to one of its atoms is too low, by up to about half where that atom is much the lighter.", "search": "The learned potential PET-MAD relaxed 112 starts, which were made by docking it at random sites. It then tried 64 changes to the lowest. Another learned potential relaxed 144 more starts. DFT relaxed 2 of the proposed structures.", "known_errors": ["Against 9 binding energies of H, O and small molecules on Ru, Rh and Ir, derived from measurements, the mean absolute error was 0.33 eV (29% of the mean size) in rev-vdW-DF2, 0.49 (43%) in r²SCAN+rVV10, 0.33 (29%) in optB88-vdW and 0.29 (25%) in RPBE. In rev-vdW-DF2, all of them were too strong. RPBE's error is mostly that of NH₃ and two alkanes, which it binds too weakly or not at all. In rev-vdW-DF2, 7 differences between them of over 0.2 eV (0.61 on average) were 25% off, and 100% had the right sign. So rev-vdW-DF2 missed our pass mark (0.2 eV and 25%, with differences under 50% off and 85% right in sign). Trends between faces are barely tested. No measured case had a halogen, a precursor or a large ligand, or was on Mo or a compound.", "No measured case had B, Si, P, a bare cluster or a C–C scission, and the error in an energy of formation grows with each atom.", "A random 75 early fragments were searched again, about three times as hard and from another seed. In rev-vdW-DF2 that found a state over 0.1 eV lower (3% of a mean formation energy) in 6 of them, by at most 0.8 eV. The larger ones among them had had about 50 to 65 starts on PET-MAD, where later ones have 112."], "formation_energy_eV": {"reaction": "3 CH4(g) → CCC* + 6 H2(g)", "rev-vdW-DF2": 5.31, "r²SCAN+rVV10": 5.63, "optB88-vdW": 5.32, "RPBE": 6.34, "range": "1.03 eV, 18% of their mean size (0.32 eV without RPBE)", "signs": "agree"}, "formation_energy_per_atom_eV": {"rev-vdW-DF2": 1.77, "r²SCAN+rVV10": 1.88, "optB88-vdW": 1.77, "RPBE": 2.11}, "in_rev-vdW-DF2": {"bonded": "C to 1 Ni and 2 Si; C to 1 Ni and 1 Si (×2)", "bonds_to_the_slab_Å": {"C1–Si(s)": [1.86, 1.86], "C1–Ni(s)": [2.11], "C2–Si(s)": [1.93], "C2–Ni(s)": [2.25], "C3–Si(s)": [1.82], "C3–Ni(s)": [1.92]}, "own_bonds_Å": {"C1–C2": 1.43, "C2–C3": 1.42}, "bader_charge_e": -3.1, "bader_charges_e": {"C1": -1.47, "C2": -0.62, "C3": -1.0}, "work_function_eV": {"clean": 4.92, "with_it": 4.94}, "d_band_centre_of_the_bonded_atoms_when_clean_eV": -2.1, "largest_move_of_a_slab_atom_Å": 0.44, "wavenumbers_cm-1": "264 389 479 502 528 658 831 1116 1223", "poses_and_their_eV_above_it_on_the_structures_mesh": [["C to 1 Ni and 2 Si; C to 1 Ni and 1 Si (×2)", 0.0], ["C to 1 Ni and 2 Si; C to 1 Ni and 1 Si; C to 2 Si", 0.53]], "structure_Å": "C1 0.00 0.00 0.27; C2 -0.13 -1.40 0.54; C3 -1.41 -1.99 0.42; Ni(s) 0.62 -0.91 -1.53; Si(s) -1.59 0.37 -0.62; Si(s) 1.62 0.78 -0.20; Si(s) 1.45 -2.42 0.10; Si(s) -1.84 -3.64 -0.21; Ni(s) -3.13 -1.37 -0.18"}, "run_times": ["a search for a fragment's poses with the learned potential PET-MAD (93 atoms): 675 s on 16 vCPUs (AMD EPYC).", "relaxations with a learned potential, and not DFT (93 atoms): 9 s on one shared H100.", "rev-vdW-DF2 relaxation of a slab, 3 runs (90 to 93 atoms): 40 to 99 s each on 16 vCPUs (AMD EPYC).", "rev-vdW-DF2 single point on a slab, with a search for lower electronic states, 3 runs (90 to 93 atoms): 17 to 390 s each on 16 vCPUs (AMD EPYC).", "r²SCAN+rVV10 single point on a slab, with a search for lower electronic states, 2 runs (90 to 93 atoms): 106 to 192 s each on 16 vCPUs (AMD EPYC).", "optB88-vdW single point on a slab, with a search for lower electronic states, 2 runs (90 to 93 atoms): 37 to 78 s each on 16 vCPUs (AMD EPYC).", "RPBE single point on a slab, with a search for lower electronic states, 2 runs (90 to 93 atoms): 27 to 53 s each on 16 vCPUs (AMD EPYC).", "rev-vdW-DF2 force constants of an adsorbate by finite differences in the DFT code (93 atoms): 298 s on 16 vCPUs (AMD EPYC)."]}